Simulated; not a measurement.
{"formula": "Sr2Pt4InAs3", "space_group": "P-4m2", "property": "relaxed structure and formation energy", "method": {"name": "r²SCAN", "program": "our DFT code", "known_error": "On compounds other than oxides and halides in our tests, it missed measured formation enthalpies by 0.06 eV per atom and volumes by 1.6% on average. Its competing phases and elements may have used any of our builds. Put on one zero, their energies agreed within 0.13 meV per atom in nine of ten, but about one magnetic run in fifty ended in another state."}, "notes": ["A learned potential took the relaxation's first steps, and DFT finished it. No distortion of lower symmetry was looked for, except any that an order of spins or orbitals brings, so the crystal may be unstable against one.", "The values with spin–orbit coupling rest on a further run, with no atom moved. All the others leave it out. In our tests on six compounds, our DFT code and VASP differed by 0.01 eV per atom on average in the coupling's effect on the formation energy.", "The hull is built from a list of measured and predicted phases of these elements, in the same method. Most of those were relaxed by a learned potential and then loosely by DFT, which in a few left the potential's cell as it was.", "In our tests the cohesive energies of 22 transition metals missed by 0.4 eV per atom on average, and a compound carries its elements' errors in proportion.", "The states at the Fermi level are averaged over about 0.1 eV.", "A label such as Pt1 counts that element's sites, in the structure's order.", "Our list of phases has no other structure of this formula, so none was compared."], "values": {"formation_energy_eV_per_atom": -0.809, "energy_above_hull_meV_per_atom": 131, "cohesive_energy_eV_per_atom": 4.54, "band_gap_eV": 0.0, "states_at_fermi_level_per_eV_per_atom": 0.53, "unenhanced_sommerfeld_coefficient_mJ_per_K2_per_mol_of_atoms": 1.26, "density_g_per_cm3": 10.41, "volume_Å3_per_atom": 20.67, "magnetic_order": "none", "formation_energy_with_spin_orbit_eV_per_atom": -0.784, "band_gap_with_spin_orbit_eV": 0.0, "states_at_fermi_level_with_spin_orbit_per_eV_per_atom": 0.52, "dimensions_of_bonding": 3, "is_polar": false, "nearest_neighbours_Å": {"Pt–As": 2.47, "Pt–In": 2.66, "Sr–Pt": 3.35}, "neighbours": {"Sr": "8 Pt (4 at 3.35 and 4 at 3.39 Å), 6 As (4 at 3.38 and 2 at 3.50 Å) and 2 In at 3.50 Å [1 more As at 3.80 Å]", "Pt1 and Pt2": "4 As at 2.57 Å, 4 Pt at 3.15 Å and 4 Sr at 3.35 Å [PtAs₄ tetrahedron, angles 104 to 120°]", "Pt3": "3 As (1 at 2.47 and 2 at 2.66 Å), 2 In at 2.66 Å and 4 Sr at 3.39 Å", "In": "4 Pt at 2.66 Å, 4 As at 3.15 Å and 4 Sr at 3.50 Å", "As1": "4 Pt at 2.66 Å, 4 In at 3.15 Å and 4 Sr at 3.50 Å [distorted AsPt₄In₄Sr₄ cuboctahedron]", "As2": "5 Pt (1 at 2.47 and 4 at 2.57 Å) and 4 Sr at 3.38 Å"}, "lowest_mixture_of_other_formulas": [{"formula": "SrPtAs", "space_group": "I4_1md", "share_of_atoms": 0.54, "formation_energy_eV_per_atom": -1.164, "structure_is_from": "Alexandria"}, {"formula": "SrPt4As6", "space_group": "C2/c", "share_of_atoms": 0.22, "formation_energy_eV_per_atom": -0.769, "structure_is_from": "the Materials Project"}, {"formula": "Pt3In2", "space_group": "P6_3/mmc", "share_of_atoms": 0.2, "formation_energy_eV_per_atom": -0.583, "structure_is_from": "the Materials Project"}, {"formula": "PtIn", "space_group": "P6_3/mmc", "share_of_atoms": 0.04, "formation_energy_eV_per_atom": -0.626, "structure_is_from": "OQMD"}], "energy_above_that_mixture_meV_per_atom": 131}, "structure": {"cell": {"a": 4.451, "c": 10.433}, "sites": [["Sr", "2g", 0, 0.5, 0.2406], ["Pt", "1a", 0, 0, 0], ["Pt", "1b", 0.5, 0.5, 0], ["Pt", "2g", 0, 0.5, 0.64], ["In", "1c", 0.5, 0.5, 0.5], ["As", "1d", 0, 0, 0.5], ["As", "2g", 0, 0.5, 0.8768]], "relaxed_in": "r²SCAN", "before_relaxation": {"source": "a calculated one from the Alexandria database", "space_group": "P-4m2", "cell": {"a": 4.481, "c": 10.55}, "sites": [["Sr", "2g", 0, 0.5, 0.2401], ["Pt", "1a", 0, 0, 0], ["Pt", "1b", 0.5, 0.5, 0], ["Pt", "2g", 0, 0.5, 0.6413], ["In", "1c", 0.5, 0.5, 0.5], ["As", "1d", 0, 0, 0.5], ["As", "2g", 0, 0.5, 0.8769]]}}, "notes_on_the_results": {"notes": ["Through its 6 As, Sr shares faces with 2 Sr, edges with 2 Sr, 9 Pt and 2 In, and corners with 8 Sr (Sr–As–Sr 127 to 137°), 10 Pt and 4 In. Through their 4 As, Pt1 and Pt2 each share edges with 4 Sr and 4 Pt, and corners with 8 Sr and 8 Pt (Pt–As–Pt 120°). Through its 3 As, Pt3 shares edges with 5 Sr and 2 In, and corners with 2 Sr, 10 Pt (Pt–As–Pt 108 to 120°) and 4 In. Through its 4 As, In shares edges with 4 Sr, 4 Pt and 4 In, and corners with 8 Sr, 8 Pt and 4 In (In–As–In 180°).", "The formation energy is relative to fcc Sr (ferromagnetic in r²SCAN, unlike the real metal; the moments lower that metal by about 8 meV per Sr atom), fcc Pt, tetragonal In and black As (not its usual form).", "No lower state came from starting with parallel or opposed spins."]}, "run_times": {"relaxation_and_ground_state": ["The learned potential PET-MAD, first guess at the structure, which DFT may not use (10 atoms): 16 s on 4 vCPUs (AMD EPYC).", "Our DFT code, r²SCAN single point, 9 runs (10 atoms): from 20 s (196 k-points, light settings) to 50 s (192 k-points, spin-polarised, light settings) on 4 vCPUs (Intel Xeon), summing to 5.0 min.", "Our DFT code, r²SCAN single point, 3 runs (20 atoms, spin-polarised, light settings): from 24 s (96 k-points) to 73 s (128 k-points) on 16 vCPUs, summing to 2.2 min.", "Our DFT code, r²SCAN relaxation, 2 runs (10 atoms, 5 steps): 23 s (432 k-points) and 32 s (196 k-points) on 16 vCPUs.", "Our DFT code, r²SCAN single point with band energies (10 atoms, 256 k-points, bands at 121 k-points): 32 s on 16 vCPUs (Intel Xeon).", "Our DFT code, r²SCAN single point with density of states (10 atoms, 147 k-points, 1,176-point k-mesh for the density of states): 17 s on 16 vCPUs (Intel Xeon).", "Our DFT code, r²SCAN+SOC single point with density of states (10 atoms, 147 k-points, 1,176-point k-mesh for the density of states): 86 s on 16 vCPUs (Intel Xeon).", "Together these used 1.8 vCPU-hours."]}}